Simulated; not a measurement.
{"film": "amorphous Ga–Zn oxide (Ga:Zn = 1:1)", "defect": "one F in place of an O", "series": "F atoms in place of O in amorphous Ga–Zn oxide (Ga:Zn = 1:1), from site to site", "method": "Plane-wave PAW DFT in our DFT code, at the one k-point (¼, ¼, ¼) and at the film's own fixed lattice. r²SCAN found the structures, with the middle of a smooth cutoff at 330 eV in the searches and then at 540 eV. HSE06, DD-PBE0 and HISS are single points at those structures, at 510 eV. DD-PBE0 has 1/ε∞ = 0.306 of exact exchange, by the film's calculated ε∞, and HISS is a double range-separated hybrid. An even number of electrons was relaxed without spin, and then tested for a lower magnetic state in r²SCAN, but not in the hybrids. \"HSE06, relaxed\" is no single point, but has each structure converged again in HSE06. At each charge DFT relaxed starting structures about the site. Where a first round of those gave a form of the wanted sort, with an even number of electrons, a learned potential proposed more. The lowest form of that sort was taken, which needn't be the lowest in the cell. Where hops were searched, it then settled, step by step, into any lower minimum that it reaches with its charge kept, either over less than 0.2 eV or, if that minimum is no hop away, by a way no higher than its lowest hop. The film wasn't annealed about it. At +1 it's the ion F⁻ at the chosen O's site, or within 2.5 Å of it. At −1, r²SCAN searched for a form that traps two further electrons on metals, of which one lies within 4.2 Å of that site or of the ion. Where there is none, or the level (+1/−1) lies over the conduction edge, it's a shallow donor as far as this search shows, and any such trap is at most metastable. Its starts had the ion at or beside its site, so that form and level are for an ion that has had no time to diffuse away. Parting into a neutral vacancy and a distant ion is often lower, and is estimated apart, where both were calculated. That adds the vacancy's formation energy to that of the added ion that is its cell's lowest in r²SCAN, with no interaction or barrier. Charge 0 wasn't searched, since all three traps of one electron that we tested gave it to the band in a larger cell. A formation energy has the Fermi level at the same method's conduction edge, counts F from ½F₂ and O from ½O₂ at rest, and has Kumagai and Oba's correction for a charge's images. A level (q/q′) is the Fermi level at which those charges' lowest forms tie. Unless they say otherwise, levels are counted from the same method's conduction edge in the perfect cell, with its atoms at rest, so a positive one is in the band. The valence edge is that cell's highest filled level, and a level under it means that the holes would rather be in the band. Two charges' forms may lie at different places, and what is calculated from both then includes the energy of that move. The edges are from a 2×2×2 mesh through Γ. Electrons that spread over more than a quarter of the atoms are the band's, and give no value. Atoms' charges and spins, lengths and harmonic wavenumbers are r²SCAN's, the last with all but the defect's own atoms held. A free energy adds the ideal gases, those atoms' modes and an O₂'s spin states, less the chosen O's three modes for each O of the film that those atoms include or replace, and no other change in the film's vibrations or edges. To see whether the glass itself had relaxed, each of r²SCAN's forms was undone and relaxed, which can miss a gain. A form one hop away wasn't, and may include one. It's the end of a hop that was recorded, and others may end lower. In, Ga and Zn count as bonded to O, F or N within 2.65, 2.35 and 2.5 Å, and to Cl within 0.35 more. Two anions are bonded within 2.1 Å, or 2.3 with Cl. A metal's count of O leaves out an added O₂. Its bond to O is broken or made if it passes that length by 0.15 Å on both sides. Coordinates are in Å from the middle of the defect's anions, or from the O that has most of a lone hole, as are a form's distances to the chosen site and to other forms. The film's change leaves out any atom that is added or taken out, with its bonds.", "film's_making": "The film is modelled by 8 cubic, periodic and stoichiometric cells of 162 atoms, with no surface and no hydrogen of their own. A learned potential cooled each from a melt, at 10 K/ps from 1,900 to 700 K, at no pressure. r²SCAN relaxed the cells to zero pressure, though a cube keeps a shear stress of about 1 GPa, and aged them: it put a vacancy (neutral, and +2) or a proton at each O, or a hydride beside each metal atom, relaxed, undid that and relaxed again, and kept any form that was over 0.04 eV lower with no O–O or metal–metal bond. A wider search can still find lower ones. A sputtered or ALD film isn't made so, and its structure may differ.", "known_errors": "At 30 sites of ten such defects in three compositions, r²SCAN's search was repeated with up to twice the starts and other random shakes. Of their 55 forms, 51 kept their energy within 0.05 eV. The other four differed by 0.3 to 0.5 eV (20 to 35% of r²SCAN's mean gap), two each way, so a search can miss a lower form. The two that fell were among the five traps beside F or Cl, so the level (+1/−1) may well be too high, there by 0.15 eV. In cells four times as large, relaxed again in r²SCAN at the lower cutoff and with no new search, 55 formation energies moved by 0.13 eV, and 39 levels by 0.12 (root mean squares; both about 9% of that gap). Those of charged added O, of two holes and of two trapped electrons moved by up to 0.5. At the same structures, 16 r²SCAN levels differed in VASP by 0.04 eV, and 47 formation energies by 0.08 (root mean squares; 3 and 6% of that gap). From each method's conduction edge, 27 two-electron levels of added O, and of N, F or Cl in an O's place, lay on average 0.60 eV higher in r²SCAN than in the RPA with G₀W₀'s edge, and 0.42 higher in HSE06 (20 and 14% of G₀W₀'s gap). DD-PBE0's and HISS's differed from the RPA's by 2 and 4% of it (root mean squares).", "lab_check": "No energy or level of this defect in an amorphous film was compared with a measurement, so those and their trends with composition are unchecked. In crystals, the enthalpies of making ZnF₂ and GaF₃ from their metals' oxides and F₂, with O₂ given off, were compared with measured ones, at 298 K and with r²SCAN's harmonic modes. HSE06's were 2.5% off (0.05 eV for each F; a root mean square), within our bar of 0.2 eV, r²SCAN's and DD-PBE0's 3%, and HISS's 6%. In crystalline In₂O₃ and ZnO, r²SCAN's search found no form that traps further electrons. That agrees with measured films of In₂O₃ and (Mg,Zn)O, in which F is a shallow donor, though most of their F gives no carrier. HSE06's gap of amorphous InGaZnO₄ is 21% under measured ones, and DD-PBE0's and HISS's are 8 to 9% over.", "cell": {"atoms": "Ga36 Zn36 O90", "side_Å": 12.64, "film's_density_g/cm³": 5.17}, "site": "cell 4, site 72 (Ga2Zn), an O that was chosen at random, apart from its cell's others", "that_O_in_the_perfect_film": {"its_metals_(and_how_many_O_each_has)": "Ga at 1.85 Å (4 O), Ga at 1.89 Å (4 O), Zn at 1.97 Å (4 O)", "Bader_charge_e": -1.34, "electron's_potential_energy_over_the_mean_at_O_eV": -0.13, "atoms_within_3.5_Å_of_it_xyz": "O 0.00 0.00 0.00; Ga -1.64 0.73 -0.45; Ga 1.29 -0.73 1.17; Zn 1.10 1.38 -0.88; Zn -1.41 -1.17 1.83; O -0.21 1.38 -2.29; O -2.61 0.12 0.98; O 2.45 0.68 1.25; O 0.36 -0.86 2.74; O 1.87 -2.27 0.48; O -2.53 -0.05 -1.92; O -1.93 2.55 -0.68; O 1.08 3.15 0.07; Ga -1.09 0.06 -3.16; O -0.86 -3.00 1.27; Zn 0.53 -3.41 -0.23"}, "cell's_gap_eV": {"r²SCAN": 1.6, "HSE06": 2.83, "DD-PBE0": 4.1, "HISS": 3.76, "HSE06, relaxed": 2.86}, "calculated_static_permittivity_in_the_correction": 10.8, "charges": [{"charge": "+1", "starting_structures": "25", "it_is": "a fluoride ion", "its_anions": [{"atom": "F", "its_metals_(and_how_many_O_each_has)": "Ga at 1.94 Å (4 O), Ga at 1.98 Å (3 O), Zn at 2.34 Å (4 O)", "Bader_charge_e": -0.8}], "from_the_chosen_site_Å": 0.38, "film's_change": {"furthest_move": "Zn by 2.17 Å", "move_over_0.5_Å": "3 Zn and 2 O", "bonds_broken": "5 Zn–O", "bonds_made": "5 Zn–O"}, "atoms_within_3.5_Å_xyz": "F 0.00 0.00 0.00; Ga -1.45 1.14 -0.60; Ga 1.53 -0.43 1.18; Zn -1.27 -0.79 1.80; O -2.39 0.52 0.89; O -0.19 1.61 -2.10; O 0.51 -0.44 2.68; O 2.01 -1.96 0.46; O 2.50 1.08 1.11; O -0.76 -2.65 1.28; O -2.45 0.31 -1.98; Zn 0.64 -3.10 -0.19; Ga -1.00 0.37 -3.21", "its_own_atoms'_wavenumbers_cm⁻¹": [445, 255, 177], "formation_energy_eV": {"r²SCAN": -0.59, "HSE06": -0.29, "DD-PBE0": 0.18, "HISS": 0.02, "HSE06, relaxed": -0.26}, "of_which_the_images'_correction_in_r²SCAN_eV": 0.09, "to_add_for_a_free_energy_eV": {"against": "1 bar of F₂ and 0.2 bar of O₂", "100 °C": -0.06}}, {"charge": "−1", "starting_structures": "44, of which 12 shared their charge with a band, or had no bond to hold it", "it_is": "a fluoride ion, with two electrons trapped near it", "its_anions": [{"atom": "F", "its_metals_(and_how_many_O_each_has)": "Ga at 1.93 Å (4 O), Zn at 2.35 Å (4 O), Zn at 2.36 Å (3 O)", "Bader_charge_e": -0.81}], "trapped_electrons": {"of_the_highest_filled_level": "Ga with 3 O has 22% (and gains 0.70 e), Zn with 3 O has 22% (and gains 0.46 e)", "closest_of_those_metals": "Ga–Zn at 2.38 Å, against 2.81 in the perfect film"}, "from_the_chosen_site_Å": 0.86, "film's_change": {"furthest_move": "O by 2.04 Å", "move_over_0.5_Å": "4 O, 4 Ga and 1 Zn", "bonds_broken": "2 Ga–O and 8 Zn–O", "bonds_made": "2 Ga–O and 2 Zn–O"}, "atoms_within_3.5_Å_xyz": "F 0.00 0.00 0.00; Ga -1.45 1.26 -0.18; Zn 1.41 1.87 -0.28; Zn 0.60 -2.26 0.32; O 0.01 1.94 -1.55; Zn -0.78 -0.33 2.41; O -2.13 0.83 1.50; Ga 1.59 -0.22 2.30; O 2.12 -1.67 1.28; O 2.38 1.28 1.32; O -2.61 0.65 -1.40; O -0.68 -2.34 1.85; O -0.06 -2.90 -1.32; Ga -0.12 1.00 -3.11", "its_own_atoms'_wavenumbers_cm⁻¹": [383, 247, 163], "trapped_electrons'_Kohn–Sham_level_from_the_conduction_edge_eV": {"r²SCAN": -0.79, "HSE06": -1.53, "DD-PBE0": -2.63, "HISS": -2.11}, "formation_energy_eV": {"r²SCAN": 0.33, "HSE06": 0.12, "DD-PBE0": -0.35, "HISS": -0.1}, "of_which_the_images'_correction_in_r²SCAN_eV": 0.09, "to_add_for_a_free_energy_eV": {"against": "1 bar of F₂ and 0.2 bar of O₂"}}], "between_the_charges'_forms_in_r²SCAN_Å": {"+1 and −1": 0.7}, "levels_from_the_conduction_edge_eV": {"(+1/−1)": {"r²SCAN": 0.46, "HSE06": 0.21, "DD-PBE0": -0.27, "HISS": -0.06}}, "stablest_of_these_charges_at_the_conduction_edge,_before_any_hop": {"r²SCAN": "+1", "HSE06": "+1", "DD-PBE0": "−1", "HISS": "−1"}, "those_methods_agree_on_it": false, "formation_energy_of_this_site's_bare_vacancy,_before_any_settling_elsewhere,_by_charge_eV": {"+2": {"r²SCAN": 4.0, "HSE06": 4.36, "DD-PBE0": 5.41, "HISS": 5.16, "HSE06, relaxed": 4.39}, "0": {"r²SCAN": 4.11, "HSE06": 3.97, "DD-PBE0": 4.07, "HISS": 4.37, "HSE06, relaxed": 3.96}}, "energy_of_filling_it_from_½F₂,_with_electrons_at_the_conduction_edge_eV": {"from charge 0 to +1": {"r²SCAN": -4.7, "HSE06": -4.26, "DD-PBE0": -3.89, "HISS": -4.34, "HSE06, relaxed": -4.22}, "from charge +2 to +1": {"r²SCAN": -4.58, "HSE06": -4.65, "DD-PBE0": -5.23, "HISS": -5.13, "HSE06, relaxed": -4.66}}, "if_it_parts_into_that_vacancy_and_a_distant_ion": {"added_ions_compared_in_this_cell": 2, "formation_energy_of_the_lowest_at_−1_eV": {"r²SCAN": -3.5, "HSE06": -3.54, "DD-PBE0": -4.13, "HISS": -4.12, "HSE06, relaxed": -3.54}, "its_sum_with_the_neutral_vacancy's_eV": {"r²SCAN": 0.61, "HSE06": 0.43, "DD-PBE0": -0.05, "HISS": 0.25, "HSE06, relaxed": 0.42}, "that_sum_over_the_searched_form_at_−1_eV": {"r²SCAN": 0.28, "HSE06": 0.31, "DD-PBE0": 0.3, "HISS": 0.35}, "level_(+1/−1)_with_that_sum,_from_the_conduction_edge_eV": {"r²SCAN": 0.6, "HSE06": 0.36, "DD-PBE0": -0.12, "HISS": 0.11, "HSE06, relaxed": 0.34}}, "notes": ["At charge +1, this is the form into which it settled while its hops were searched, 0.32 eV under the first search's lowest in r²SCAN. ", "At charge +1, the film doesn't go back once the defect is undone, but in r²SCAN stays 0.19 eV over where it began.", "At charge −1, relaxing in HSE06 led to another structure, with a move of 0.7 Å, so that has no value.", "At charge −1, the film doesn't go back once the defect is undone, but in r²SCAN stays 0.41 eV over where it began.", "In r²SCAN and HSE06 it's a shallow donor here, unless the ion can leave its site behind, and this form at −1 is at most metastable."], "note_on_the_runs": "A run of rough relaxations has up to four, with the time of all and the steps of the longest.", "run_times": ["rough r²SCAN relaxations of a search, in our DFT code, 37 runs (162 atoms): 98 to 4,264 s each on 4 vCPUs (AMD EPYC, Intel Xeon).", "relaxations with a learned potential, and not DFT (162 atoms): 5 s on one shared H100.", "r²SCAN relaxation and single point, in our DFT code, 5 runs (162 atoms): 217 to 398 s each on 8 vCPUs (AMD EPYC, AMD EPYC 9755, Intel Xeon).", "single points in HSE06, DD-PBE0, HISS, with the search for lower states, in our DFT code, 3 runs (162 atoms): 39 to 47 s each on one H100.", "HSE06 relaxation and single point, in our DFT code, 3 runs (162 atoms): 23 to 28 s each on one H100.", "r²SCAN force constants by finite differences, in our DFT code, 4 runs (162 atoms): 201 to 586 s each on 8 vCPUs (AMD EPYC, AMD EPYC 9755, Intel Xeon).", "the molecule F₂ in each method, with its modes, in our DFT code (2 atoms): 326 s on 8 vCPUs (Intel Xeon).", "the molecule O₂ in each method, in our DFT code (2 atoms): 79 s on one H200.", "rough r²SCAN relaxations of a search, in our DFT code (162 atoms): 8 s on one H200.", "r²SCAN relaxation and single point, in our DFT code (162 atoms): 13 s on one H200.", "single points in HSE06, DD-PBE0, HISS, with the search for lower states, in our DFT code (162 atoms): 40 s on one H200.", "HSE06 relaxation and single point, in our DFT code (162 atoms): 18 s on one H200.", "single points in r²SCAN, HSE06, DD-PBE0, HISS, with the search for lower states, in our DFT code (162 atoms): 104 s on one H200.", "single points in HSE06, with the search for lower states, in our DFT code (162 atoms): 31 s on one H200."]}